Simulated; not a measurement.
{"formula": "La3Y", "space_group": "I4/mmm", "property": "optical response and colour of a metal", "method": {"name": "r²SCAN", "program": "dft", "known_error": "In our tests on 21 metals, its reflectance near 633 nm missed the measured one by 4 percentage points in the median, but by 19 to 28 in copper, TiN and AuAl₂, and in an earlier test by 38 in VN."}, "notes": ["The spectrum is that of independent particles, without local fields or spin–orbit coupling. The free electrons' damping isn't calculated, but taken as 0.1 eV. The transitions between bands are smeared by 0.1 eV, and their lifetimes, which would smooth peaks and dips, are left out.", "A reflectance is a flat surface's at normal incidence, and the colour is that of its mirror reflection in daylight. They and ε are means over polarisations. The film is free-standing and has that mean ε, and the sunlight is AM1.5G. The sphere is far smaller than the wavelength, and a value for a range is a mean over photon energy.", "r²SCAN misplaces the f levels of La, so the transitions from or to them are unreliable.", "The lowest plasmon is taken as the first energy at which ε₁ rises through zero with an ε₂ under 2, or under 5 if that zero is sharp. The strongest peak of energy loss can lie far higher."], "caution": "The crystal's structure or ground state is in some doubt; see the notes after the results.", "values": {"unscreened_plasma_energy_of_free_electrons_eV": 3.82, "least_unscreened_plasma_energy_over_polarisations_eV": 3.76, "polarisation_of_plasmon_and_onset": "none, as they are those of the mean ε", "lowest_plasmon_eV": 7.12, "interband_onset_eV": null, "reflectance_percent": {"450 nm": 67, "550 nm": 69, "633 nm": 67, "650 nm": 67}, "permittivity_at_633_nm": {"ε1": -12, "ε2": 20}, "interband_ε2": {"0.5 eV": 93, "0.75 eV": 63, "1 eV": 52, "1.25 eV": 39, "1.5 eV": 28, "2 eV": 20, "3 eV": 8.7, "5 eV": 2.9}, "plasmonic_quality_−ε1/ε2_at_633_nm": 0.58, "colour_CIELAB": {"L*": 86, "a*": -2, "b*": 1, "C*": 2}, "sunlight_absorbed_by_an_opaque_piece_percent": 29, "daylight_through_a_10_nm_film_percent": 22, "width_of_hyperbolic_range_eV": 0.0, "absorption_of_a_small_sphere_in_water_um2_per_um3": {"400 to 700 nm": 15, "700 to 1350 nm": 3.7}, "mean_interband_ε2_from_800_to_2500_nm": 52}, "structure": {"cell": {"a": 5.25, "c": 10.529}, "sites": [["La", "2a", 0, 0, 0], ["La", "4d", 0, 0.5, 0.25], ["Y", "2b", 0, 0, 0.5]], "relaxed_in": "r²SCAN", "starting_structure": "a calculated one from the Alexandria database"}, "ground_state": {"method": "r²SCAN", "program": "dft", "energy_above_hull_meV_per_atom": 34, "magnetic_order": "none"}, "notes_on_the_results": {"notes": ["With the transitions between bands, the lowest plasmon lies at 7.12 eV, where the mean ε₁ rises through zero and ε₂, with the free electrons' part, is 1.2. By axis, the lowest plasmons are: 7.11 eV across c and 7.13 eV along c.", "Up to 8 eV, the mean ε₂ of the transitions between bands has a local peak of 2.5 at 7.4 eV. It is already over 1 at 0.3 eV, the lowest energy that is looked at, so no onset is given. A clear window, in which it stays under 1 just above the plasmon, is looked for only where the plasmon lies under 5 eV.", "The absorption of a small sphere of it in water has no strong, clear peak between 0.5 and 5 eV, but rises to 180 μm² per μm³ by 5 eV. The sphere's plasmon needs ε₁ near −3.5 and a small ε₂.", "The remaining notes are on the crystal's structure and ground state.", "Another structure of this formula, one built by analogy with a form of Nd₃Y, in space group P-6m2, lies 29 meV per atom below the crystal."]}, "run_times": {"this_property": ["r²SCAN single point with independent-particle optics (4 atoms, 400 k-points, 200-point k-mesh for the optics, 104 bands, k·p interpolation between the k-points): 64 s on 4 vCPUs (Intel Xeon)."]}}